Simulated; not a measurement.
{"formula": "C16H12ClFO2S", "space_group": "P-1", "property": "electric field gradients and quadrupole couplings", "method": {"name": "r²SCAN+rVV10", "program": "dft", "known_error": "In our tests on 74 crystals, 83 quadrupole couplings of various elements lay typically 10% from the measured ones, and within 25% four times in five, though small ones can be far off."}, "notes": ["The gradients are for atoms at rest. Vzz is the tensor's principal value of largest size. A coupling is the size of eQVzz/h, for the isotope's tabulated quadrupole moment Q (Stone, IAEA, INDC(NDS)-0833, 2021). A site's number counts its element's sites in the structure's order.", "Our tests had no ²H. Where water or a CH₃, NH₃ or NH₄ group turns, a measured coupling is an average, and can be far smaller.", "The remaining notes are on the crystal's structure and ground state.", "In a crystal of molecules, the gap in r²SCAN+rVV10 was typically 35 to 45% narrower than by G₀W₀ in our tests."], "caution": "Some of these results are doubtful; see the notes after them.", "structure": {"cell": {"a": 7.305, "b": 9.693, "c": 10.655, "alpha": 107.59, "beta": 88.97, "gamma": 110.58}, "sites": [["C", "2i", -0.0012, 0.2808, 0.069], ["C", "2i", 0.0275, 0.8023, 0.3577], ["C", "2i", 0.0262, 0.2514, 0.2804], ["C", "2i", 0.0493, 0.8134, 0.8513], ["C", "2i", 0.1236, 0.4348, 0.1143], ["C", "2i", 0.1525, 0.4069, 0.3306], ["C", "2i", 0.2023, 0.4973, 0.2452], ["C", "2i", 0.2328, 0.4757, 0.4677], ["C", "2i", 0.2483, 0.4179, 0.5686], ["C", "2i", 0.3431, 0.5487, 0.6839], ["C", "2i", 0.3812, 0.6786, 0.6419], ["C", "2i", 0.4006, 0.5696, 0.8148], ["C", "2i", 0.4641, 0.15, 0.1504], ["C", "2i", 0.4773, 0.8311, 0.7199], ["C", "2i", 0.4939, 0.0371, 0.3322], ["C", "2i", 0.4957, 0.7216, 0.8944], ["H", "2i", 0.0163, 0.82, 0.6553], ["H", "2i", 0.0053, 0.2884, 0.7378], ["H", "2i", 0.072, 0.9165, 0.3448], ["H", "2i", 0.1413, 0.7964, 0.4188], ["H", "2i", 0.147, 0.9336, 0.8905], ["H", "2i", 0.1621, 0.5032, 0.0473], ["H", "2i", 0.3075, 0.6153, 0.2812], ["H", "2i", 0.378, 0.4728, 0.8514], ["H", "2i", 0.3694, 0.9837, 0.661], ["H", "2i", 0.3879, 0.9295, 0.2669], ["H", "2i", 0.3874, 0.0341, 0.0836], ["H", "2i", 0.4462, 0.0612, 0.4317], ["O", "2i", 0.311, 0.6347, 0.5124], ["O", "2i", 0.3418, 0.2176, 0.6487], ["S", "2i", 0.1918, 0.2221, 0.558], ["Cl", "2i", 0.4302, 0.2449, 0.941], ["F", "2i", 0.0791, 0.7803, 0.0583]], "relaxed_in": "r²SCAN+rVV10", "starting_structure": "a measured one from the Crystallography Open Database"}, "values": {"sites": {"C1": {"Vzz_1e21_V_per_m2": -4.55, "asymmetry": 0.76}, "C2": {"Vzz_1e21_V_per_m2": 1.99, "asymmetry": 0.15}, "C3": {"Vzz_1e21_V_per_m2": 2.79, "asymmetry": 0.11}, "C4": {"Vzz_1e21_V_per_m2": 2.26, "asymmetry": 0.18}, "C5": {"Vzz_1e21_V_per_m2": 2.24, "asymmetry": 0.26}, "C6": {"Vzz_1e21_V_per_m2": 1.74, "asymmetry": 0.85}, "C7": {"Vzz_1e21_V_per_m2": 3.16, "asymmetry": 0.21}, "C8": {"Vzz_1e21_V_per_m2": -3.33, "asymmetry": 0.59}, "C9": {"Vzz_1e21_V_per_m2": 1.04, "asymmetry": 0.43}, "C10": {"Vzz_1e21_V_per_m2": 1.94, "asymmetry": 0.62}, "C11": {"Vzz_1e21_V_per_m2": -3.37, "asymmetry": 0.87}, "C12": {"Vzz_1e21_V_per_m2": 1.9, "asymmetry": 0.36}, "C13": {"Vzz_1e21_V_per_m2": 1.9, "asymmetry": 0.23}, "C14": {"Vzz_1e21_V_per_m2": 2.5, "asymmetry": 0.17}, "C15": {"Vzz_1e21_V_per_m2": 0.99, "asymmetry": 0.16}, "C16": {"Vzz_1e21_V_per_m2": -3.32, "asymmetry": 0.83}, "H1": {"Vzz_1e21_V_per_m2": 2.9, "asymmetry": 0.08, "isotope": "2H", "quadrupole_coupling_size_MHz": 0.201, "highest_NQR_line_MHz": 0.155}, "H2": {"Vzz_1e21_V_per_m2": 2.79, "asymmetry": 0.03, "isotope": "2H", "quadrupole_coupling_size_MHz": 0.193, "highest_NQR_line_MHz": 0.146}, "H3": {"Vzz_1e21_V_per_m2": 2.77, "asymmetry": 0.04, "isotope": "2H", "quadrupole_coupling_size_MHz": 0.192, "highest_NQR_line_MHz": 0.146}, "H4": {"Vzz_1e21_V_per_m2": 2.75, "asymmetry": 0.04, "isotope": "2H", "quadrupole_coupling_size_MHz": 0.19, "highest_NQR_line_MHz": 0.144}, "H5": {"Vzz_1e21_V_per_m2": 2.85, "asymmetry": 0.07, "isotope": "2H", "quadrupole_coupling_size_MHz": 0.197, "highest_NQR_line_MHz": 0.152}, "H6": {"Vzz_1e21_V_per_m2": 2.88, "asymmetry": 0.06, "isotope": "2H", "quadrupole_coupling_size_MHz": 0.199, "highest_NQR_line_MHz": 0.152}, "H7": {"Vzz_1e21_V_per_m2": 2.78, "asymmetry": 0.06, "isotope": "2H", "quadrupole_coupling_size_MHz": 0.192, "highest_NQR_line_MHz": 0.147}, "H8": {"Vzz_1e21_V_per_m2": 2.87, "asymmetry": 0.07, "isotope": "2H", "quadrupole_coupling_size_MHz": 0.198, "highest_NQR_line_MHz": 0.152}, "H9": {"Vzz_1e21_V_per_m2": 2.76, "asymmetry": 0.02, "isotope": "2H", "quadrupole_coupling_size_MHz": 0.191, "highest_NQR_line_MHz": 0.144}, "H10": {"Vzz_1e21_V_per_m2": 2.83, "asymmetry": 0.04, "isotope": "2H", "quadrupole_coupling_size_MHz": 0.196, "highest_NQR_line_MHz": 0.149}, "H11": {"Vzz_1e21_V_per_m2": 2.88, "asymmetry": 0.08, "isotope": "2H", "quadrupole_coupling_size_MHz": 0.199, "highest_NQR_line_MHz": 0.154}, "H12": {"Vzz_1e21_V_per_m2": 2.73, "asymmetry": 0.03, "isotope": "2H", "quadrupole_coupling_size_MHz": 0.189, "highest_NQR_line_MHz": 0.143}, "O1": {"Vzz_1e21_V_per_m2": 14.4, "asymmetry": 0.32, "isotope": "17O", "quadrupole_coupling_size_MHz": 8.92, "highest_NQR_line_MHz": 2.62}, "O2": {"Vzz_1e21_V_per_m2": 16.3, "asymmetry": 0.28, "isotope": "17O", "quadrupole_coupling_size_MHz": 10.1, "highest_NQR_line_MHz": 2.99}, "S": {"Vzz_1e21_V_per_m2": -19.5, "asymmetry": 0.2, "isotope": "33S", "quadrupole_coupling_size_MHz": 32.8, "highest_NQR_line_MHz": 16.5}, "Cl": {"Vzz_1e21_V_per_m2": 34.7, "asymmetry": 0.08, "Vzz_axis": "towards a neighbouring C", "isotope": "35Cl", "quadrupole_coupling_size_MHz": 68.5, "highest_NQR_line_MHz": 34.3}, "F": {"Vzz_1e21_V_per_m2": 27.1, "asymmetry": 0.18}}}, "ground_state": {"method": "r²SCAN+rVV10", "program": "dft", "energy_above_hull_meV_per_atom": 245, "magnetic_order": "none"}, "notes_on_the_results": {"notes": ["By Löwdin's projections, Cl's p orbital along the axis of Vzz holds 1.27 electrons, and the two across it 1.94 each on average. These counts move charge from anions to cations, so they compare only between sites with like neighbours, and to about 0.03 electron. In our tests such counts followed large changes of a gradient, but not always those of about 10%.", "Where the asymmetry is near 1, Vzz's sign and axis say little."]}, "run_times": {"this_property": ["r²SCAN+rVV10 single point with electric field gradients (66 atoms, 60 k-points): 41 s on 16 vCPUs (Intel Xeon).", "r²SCAN+rVV10 single point (66 atoms, 60 k-points): 65 s on 16 vCPUs (Intel Xeon).", "Together these used 28 vCPU-minutes."]}}